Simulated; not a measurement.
{"formula": "AsO2", "space_group": "Pnma", "property": "a calculation that gave no result", "of": {"calculation": "a search for hops in a learned potential", "settings": {"ion": "O", "by": "interstitial"}}, "method": {"name": "a search for hops in a learned potential, for the crystal as relaxed in r²SCAN+rVV10", "program": "UPET 0.3.1, and our DFT code"}, "notes": ["The remaining notes are on the crystal's structure and ground state.", "The gap in r²SCAN+rVV10 is typically 20 to 30% too narrow, by our tests."], "caution": "The crystal's structure or ground state is in some doubt; see the notes after the results.", "structure": {"cell": {"a": 8.458, "b": 5.242, "c": 7.251}, "sites": [["As", "4c", 0.0722, 0.25, 0.1731], ["As", "4c", 0.2665, 0.25, 0.8044], ["O", "4c", 0.2495, 0.25, 0.0555], ["O", "4c", 0.4069, 0.25, 0.4434], ["O", "8d", 0.0846, 0.5045, 0.321]], "relaxed_in": "r²SCAN+rVV10", "starting_structure": "a measured one from the Crystallography Open Database"}, "ground_state": {"method": "r²SCAN+rVV10", "program": "our DFT code", "energy_above_hull_meV_per_atom": 0, "magnetic_order": "none"}, "notes_on_the_results": {"notes": ["No barrier is given for interstitial O, since the search in the learned potential failed to reach the saddle of a hop that may decide the barrier, and a second search, in PET-OMat, gave no sound path either. So DFT had no sound path to calculate. The search ran in the learned potential PET-MAD, in a supercell of 48 atoms that repeats every 8.9 Å, with the crystal's lattice held. The interstitial and its saddles were then relaxed again in a cell of 288 atoms (16.9 Å), whose energies are given. The potential has no notion of charge. The interstitial can rest in several forms. Form A is at (0.15, 0.25, 0.69), with 1 As at 1.58 Å. Form B, which is 1.58 eV higher, is a pair of O atoms 2.41 Å apart that share one O2 site. Form C, which is 1.69 eV higher, is at (0.36, 0.25, 0.33), with 1 As at 1.85 Å and 1 O at 1.54 Å. Form D, which is 1.76 eV higher, is at (0.35, 0.08, 0.48), with 2 As at 2.14 to 2.39 Å and 1 O at 1.44 Å. Form E, which is 1.79 eV higher, is at (0.31, 0.13, 0.00), with 1 As at 1.83 Å and 1 O at 1.44 Å. Form F, which is 1.89 eV higher, is at (0.07, 0.67, 0.08), with 3 As at 2.19 to 2.51 Å and 1 O at 1.46 Å. Form G, which is 1.91 eV higher, is at (0.46, 0.09, 0.49), with 1 As at 1.87 Å and 1 O at 1.55 Å. Form H is 1.87 eV higher, I is 1.68 eV higher, J is 2.07 eV higher and K is 2.60 eV higher. Energies are counted from the interstitial's lowest form. The interstitial's lowest hops are one from form C to form G, in which 2 atoms move together, by 0.99 and 0.93 Å, with its saddle at 1.94 eV; one from form C to form F, in which 2 atoms move together, by 1.09 and 0.93 Å, at 1.99 eV; one from form G to form G, in which 2 atoms move together, by 0.99 and 0.99 Å, at 2.02 eV; one from form C to form D, in which 2 atoms move together, by 1.08 and 0.93 Å, at 2.04 eV; one from form D to form F, in which 2 atoms move, but not in step, by 1.09 and 1.08 Å, at 2.06 eV. Of 80 candidate hops, 26 were followed to a saddle. The search dropped 23 of the 80 beforehand, for lying over about 5 eV halfway or for sliding to another resting place. As the potential relaxes them, without DFT, the hops that it followed to a saddle cross the crystal along b at 2.67 eV, which is at best an upper limit. That figure doesn't count as a value. As the potential relaxes it, a form of the interstitial has equivalent places 0.7 Å apart, which the search counts as one. No saddle was sought for the step between them, so if the path needs that step, the barrier may be higher. Halfway along, and roughly relaxed by the potential in the smaller cell, 3 hops whose saddles weren't reached lie at 1.33 eV (though its saddle is probably over 1.59), 1.90 eV and 1.96 eV. The search broke down there, so that is no result. 2 of their bands had their highest images at 3.11 eV and 3.09 eV when given up, which is no result either. The search was then repeated with PET-OMat as the potential. As the potential relaxes them, without DFT, the hops that it followed to a saddle cross the crystal along b at 1.60 eV, which is at best an upper limit. That figure doesn't count as a value. Halfway along, and roughly relaxed by the potential in the smaller cell, one hop whose saddle wasn't reached lies at 1.59 eV. The search broke down there, so that is no result. Its band had its highest image at 17.12 eV when given up, which is no result either. Every barrier, place, length and energy here, but the perfect crystal's, comes from structures that the learned potential relaxed and DFT didn't. Fixed settings of the search for hops, unless a run says otherwise: BFGS relaxes the defect's forms to 0.015 eV/Å or for 150 steps, whichever comes first. Each hop is first relaxed halfway along, in up to 5 of the roomiest ways past the atoms in between. Only hops that may bear on a barrier, and a few more, get a band, by one of those ways. Another way gets one only if its middle lies below that band's top, so a lower way can be missed. A band starts with 5 to 9 images between its ends, and has springs of 1 eV/Å² and the improved tangent. FIRE moves it to 0.3 eV/Å or for 25 steps, and then, with its top image climbing and looser limits for the others, to 0.04 eV/Å or for 80 steps. A band that passes a resting place is split there. A top image that hasn't settled is then moved on its own, by BFGS. A hop is given up if its ends relax to other places, if over 0.12 eV/Å is left on its top image, or if an atom jumps over 2.2 Å between images. In a larger cell BFGS relaxes each form and saddle to 0.01 eV/Å or for 110 steps, with a saddle kept from moving along its unstable mode, or along its band if none is found. It counts as lost there if its fastest atom's distance to one of its 4 nearest neighbours changes by over 0.3 Å. Any band still running 120 minutes into the search is stopped, and so is any relaxation at 180 minutes. Fixed settings of the denser bands in PET-MAD: up to 12 hops that still have no saddle, and may decide the easiest path or the barrier that was asked for, get such bands from two starts, and keep the lower. Those have 7 to 35 images between their ends, whatever number the run has set, and springs of 5 eV/Å². FIRE moves them whole for up to 250 steps, and only then do their top images climb, by BFGS. They are given up 220 minutes into the search, and in this potential the search's other two limits on time are 180 minutes longer than usual. Within one search, any second potential only recalculates the energies, with no atom moved, and its figures aren't given here.", "The remaining notes are on the crystal's structure and ground state.", "Only estimates put some other structures of this formula higher, so one may still be lower. They rest partly on a stored DFT result in ABINIT's r²SCAN, shifted by a fit to the scale of our DFT code's r²SCAN+rVV10, and partly on structures that a learned potential relaxed, and DFT didn't."]}, "run_times": {"this_calculation": ["The learned potential PET-MAD, relaxations and nudged elastic bands for an interstitial's hops, then single points of the smaller cell in PET-OMat (49 atoms, at least 26 paths, minima and saddles relaxed again with 289 atoms): 4.3 h on 16 vCPUs (AMD EPYC).", "The learned potential PET-OMat, relaxations and nudged elastic bands for an interstitial's hops, then single points of the smaller cell in PET-MAD (49 atoms, at least 21 paths, minima and saddles relaxed again with 289 atoms): 4.1 h on 16 vCPUs (AMD EPYC).", "Together these used 135 vCPU-hours."]}}